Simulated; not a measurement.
{"formula": "CuCl2", "space_group": "C2/m", "property": "relaxed structure and ground state", "method": {"name": "LDA", "program": "dft", "in_general": "The crystal is relaxed with density functional theory in a plane-wave PAW code, using LDA, the local density approximation, with spin. DFT starts from a learned potential's guess (PET-MAD or PET-OMat) where that lies near the starting structure, and from the starting structure too where the guess goes far. A few collinear magnetic orders are tried wherever a moment survives, and the relaxation keeps the starting symmetry unless such an order lowers it. All this is at 0 K, for perfectly ordered crystals, without zero-point energy, spin–orbit coupling, a Hubbard U or long-range dispersion forces.", "caveats": ["Its PAW files were made for PBE, and in tests two programs' LDA formation energies typically differed by 0.01 eV per atom, and by 0.02 in oxides."]}, "structure": {"cell": {"a": 6.643, "b": 3.224, "c": 6.447, "beta": 123.31}, "sites": [["Cu", "2a", 0, 0, 0], ["Cl", "4i", 0.252, 0, 0.753]], "relaxed_in": "LDA", "starting_structure": "a measured one from the Crystallography Open Database", "before_relaxation": {"space_group": "C2/m", "cell": {"a": 6.904, "b": 3.299, "c": 6.635, "beta": 119.5}, "sites": [["Cu", "2a", 0, 0, 0], ["Cl", "4i", 0.2754, 0, 0.7706]]}}, "values": {"volume_Å3_per_atom": 19.23, "density_g_per_cm3": 3.87, "formation_energy_eV_per_atom": -0.667, "band_gap_eV": 0.0, "magnetic_order": "none"}, "measured": ["Measured at an unlisted temperature: a = 6.904 Å, b = 3.299 Å, c = 6.635 Å and β = 119.50° (Burns and Hawthorne, American Mineralogist 78, 187, 1993; COD 9001506). The relaxed volume is 12.3% smaller. In the measured cell, the relaxed fractional coordinates put every atom within 0.15 Å of its measured place."], "notes_on_the_results": {"notes": ["Relaxed CuCl₂: space group C2/m, 3 atoms in the primitive cell, 19.23 Å³ per atom, 3.87 g/cm³", "Neighbours: Cu has 6 Cl (4 at 2.23 and 2 at 2.88 Å). Cl has 3 Cu (2 at 2.23 and 1 at 2.88 Å, the nearest two 93° apart). The shortest Cu–Cu distance is 3.22 Å.", "The strongest bonds, judged by their lengths, form layers, and the shortest contact between those is Cl–Cl at 3.14 Å.", "Formation energy: −0.667 eV per atom, from fcc Cu (space group Fm-3m) and Cl₂ molecules.", "Magnetism: no moments.", "This is the lowest state found from seven collinear starts. On the structure relaxed from parallel spins, rougher runs with fewer k-points give the states these energies in meV per Cu, by the share of Cu–Cu pairs that are opposed: all at 3.69 Å (0.3 μB on Cu), −6.3; no moments, 0. With each relaxed and with the full k-points, none of them keeps its moments.", "Band gap (LDA): none, so it is a metal. The density of states at the Fermi level, averaged over about 0.1 eV, is 0.76 per eV per atom."]}, "run_times": {"this_calculation": ["LDA single point, 16 runs: from 4 s (3 atoms, 324 k-points, light settings) to 15 s (6 atoms, 192 k-points, spin-polarised, light settings) on 4 vCPUs, summing to 2.0 min.", "LDA relaxation, 3 runs (3 atoms): from 13 s (675 k-points, 6 steps) to 26 s (576 k-points, spin-polarised, 9 steps) on 4 vCPUs, summing to 61 s.", "LDA relaxation, 3 runs (5 steps): from 10 s (3 atoms, 4,116 k-points) to 47 s (6 atoms, 2,058 k-points, spin-polarised) on 16 vCPUs, summing to 81 s.", "LDA single point with band energies (3 atoms, 768 k-points, bands at 976 k-points): 7 s on 4 vCPUs (AMD EPYC).", "Together these used 34 vCPU-minutes."]}}